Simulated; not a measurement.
{"material": "amorphous In₅₁Ge₂₉W₂₀ oxide", "nominal_atomic_percent": {"Ge": 9.85, "In": 17.32, "O": 66.04, "W": 6.79}, "how_its_cells_were_made": "The learned potential PET-MAD-S 1.6 cooled 6 melts of about 102 atoms (starting temperature 3300 to 3700 K) at 74 to 82 K/ps, with its pressure corrected to DFT's, to 45% of their starting temperature, and then to 300 K in a few ps. VASP, in r²SCAN+rVV10 without spin, then relaxed each glass's atoms and volume at 0 K. Springs kept the hot anions from pairing. So fast a quench leaves more disorder than a real glass has, and the composition may really crystallise or unmix.", "cells": 6, "density": {"method": "The volume that VASP's r²SCAN+rVV10 gave after the learned potential's quench.", "known_error": "It was 4% from the measured density (root mean square) in 45 oxide glasses and dense films.", "g_per_cm3": 6.24}, "thermal_conductivity": {"method": "Calculated by the harmonic theory of Allen and Feldman, in r²SCAN+rVV10 without spin, by our plane-wave PAW DFT code. That relaxed each cell's atoms again at its volume, to 0.003 eV/Å, and found its force constants by perturbation theory, at 500 eV and Γ. They were interpolated to 4×4×4 wavevectors, with the long-ranged forces of the Born charges. A mode's diffusivity sums its couplings to the others by the heat flux, and we gave that sum's delta function a Gaussian's standard deviation of 1 to 1.1 meV, which is four spacings of the lower half of the modes. The modes have Bose–Einstein statistics, and the structure is frozen at every temperature. Anharmonicity, the long free paths of sound waves, any electrons' heat and a film's interfaces are left out.", "known_error": "It usually reads low, and it failed its check on films. For about 55 bulk oxide glasses at room temperature, it gave a median 0.8 of the measured value, and 0.65 to 1.1 for eight in ten. About a quarter of those were measured as diffusivities, which we multiplied by our own heat capacities. For 19 oxide and nitride films the median was 0.8 too, but that range was 0.5 to 1.6, and it predicted the changes between one laboratory's films no better than assuming none. In–Zn and In–Ga–Zn oxides read 0.45 to 0.75, and no oxide of Hf or Zr could be checked. Other temperatures are nearly unchecked, and the cold values can be much lower still, as Si₃N₄'s was at 100 K.", "numerical_tests": "In tests on three to fourteen oxide cells each, other k-points, a higher cutoff or HSE06 moved the value at 300 K by under 2%. Twice the atoms moved Al₂O₃'s by 2%, and SiO₂'s by −1 ± 8%. VASP's force constants, with our own sum, agreed within 3% in two cells.", "cautions": ["Some of these results are doubtful; see the notes after them."], "at_300_k_w_per_m_k": 0.635, "its_standard_error_over_the_cells": 0.02, "by_cell_at_300_k_w_per_m_k": {"1": 0.689, "2": 0.69, "3": 0.554, "4": 0.568, "5": 0.644, "6": 0.664}, "thermal_diffusivity_at_300_k_mm2_per_s": 0.274, "by_temperature_w_per_m_k": {"100 K": 0.374, "150 K": 0.479, "200 K": 0.55, "250 K": 0.599, "300 K": 0.635, "400 K": 0.68, "500 K": 0.706, "600 K": 0.722}, "notes_on_the_results": {"cautions": ["In cell 2, some interpolated modes away from Γ are imaginary, and are left out.", "In cell 2, halving or doubling the Gaussian changes the value at 100 K by 13%."]}}, "minimum_thermal_conductivity": {"method": "Cahill and Pohl's formula, for comparison, with the speeds of sound from Voigt's averages of VASP's r²SCAN+rVV10 elastic constants. For those a learned potential proposed how the ions follow a strain.", "known_error": "For about 75 oxides and nitrides, the value at 300 K was a median 1.0 times the measured one, and 0.7 to 1.6 for eight in ten. Such cells' Young's moduli average about a fifth under the measured ones, so the speeds are probably a tenth low.", "longitudinal_and_transverse_speeds_km_per_s": [4.32, 2.22], "at_300_k_w_per_m_k": 0.8, "at_high_temperature_w_per_m_k": 0.87}, "thermodynamics": {"method": "Our harmonic sums over the same r²SCAN+rVV10 modes of our DFT code, at constant volume.", "known_error": "They weren't checked against measurements. They leave out anharmonicity, expansion, the glass transition and the configurational entropy.", "heat_capacity_j_per_g_k": {"100 K": 0.167, "150 K": 0.24, "200 K": 0.296, "250 K": 0.338, "300 K": 0.37, "400 K": 0.413, "500 K": 0.438, "600 K": 0.454}, "vibrational_entropy_at_300_k_j_per_k_and_mole_of_atoms": 20.9, "zero_point_energy_mev_per_atom": 70.2}, "vibrations": {"method": "Our sums over the same harmonic r²SCAN+rVV10 modes and Allen–Feldman diffusivities of our DFT code, with the cells pooled. A participation ratio is 1 where all atoms share a mode's energy equally.", "known_error": "They weren't checked against measurements. In four cells of various glasses, VASP's wavenumbers agreed within about 5 cm⁻¹ (root mean square). So small a cell describes the lowest band poorly, and overstates a localised mode's participation ratio.", "columns": ["per cent of the modes", "their mean diffusivity in mm²/s", "per cent of the conductivity at 300 K", "their mean participation ratio at Γ", "per cent of the infrared intensity at Γ, by the Born charges of every cell"], "by_wavenumber_per_cm": {"0 to 100": [11.5, 0.503, 28.1, 0.25, 1.3], "100 to 200": [19.6, 0.332, 30.5, 0.36, 5.6], "200 to 300": [16.3, 0.235, 16.7, 0.38, 10.4], "300 to 400": [13.1, 0.191, 9.7, 0.31, 11.7], "400 to 500": [10.4, 0.172, 6.1, 0.22, 14.2], "500 to 600": [8.2, 0.154, 3.6, 0.15, 13.6], "600 to 700": [5.2, 0.139, 1.7, 0.1, 11.7], "700 to 800": [7.1, 0.157, 2.1, 0.13, 17.0], "800 to 900": [5.7, 0.162, 1.3, 0.11, 11.4], "900 to 1000": [2.7, 0.06, 0.2, 0.06, 3.0], "1000 to 1100": [0.3, 0.013, 0.0, 0.02, 0.2]}}, "dielectric_response": {"method": "Perturbation theory in r²SCAN+rVV10 by our DFT code, on a shifted 2×2×2 mesh, with the ions' part from the harmonic modes at Γ. One soft mode can dominate that part in a cell, so these are medians over every cell.", "known_error": "These weren't themselves checked against measurements. In 356 oxide cells both constants were a median 2% above those of a method in VASP, whose static constant erred by about 25% against measured oxides. That one was 1.6 to 1.8 times too high for five of nine films with much La or Zr, and only 0.4 to 0.6 of the four highest measured constants, those of Nb₂O₅, SrTa₂O₆, LaLuO₃ and a bismuth borate.", "electronic_dielectric_constant": 3.93, "static_dielectric_constant": 14.5, "mean_born_charges_e": {"Ge": 3.56, "In": 3.52, "O": -2.01, "W": 5.4}}, "run_times": ["r²SCAN+rVV10 relaxation, perturbation theory with a field and Allen–Feldman sums in our DFT code, 6 runs (98 to 103 atoms): 419 to 743 s each on 16 vCPUs (AMD EPYC)."]}